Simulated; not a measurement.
{"formula": "Sr2Si2O5(OH)2·H2O", "space_group": "Fdd2", "property": "spin–orbit splittings at the band edges", "method": {"name": "r²SCAN with spin–orbit coupling", "program": "dft", "known_error": "In our tests on 11 semiconductors with no atom heavier than tellurium, r²SCAN's split-off energies were typically 5% under the measured ones (in Carrier and Wei, arXiv:cond-mat/0403409), while its gaps are usually too narrow, and its spin splittings have had only one test against measurement (Sakano et al., arXiv:1205.3005)."}, "notes": ["The bands, and so the gap, were made self-consistent with spin–orbit coupling, with no atom moved.", "The remaining notes are on the crystal's structure and ground state.", "The gap in r²SCAN is typically 20 to 30% too narrow, by our tests."], "structure": {"cell": {"a": 11.617, "b": 20.49, "c": 6.151}, "sites": [["Sr", "16b", 0.0833, 0.1761, 0], ["H", "16b", 0.0144, 0.3236, 0.9739], ["H", "16b", 0.0433, 0.0291, 0.0808], ["Si", "16b", 0.0826, 0.0658, 0.4941], ["O", "8a", 0, 0, 0.5068], ["O", "8a", 0, 0, 0.9808], ["O", "16b", 0.0253, 0.1228, 0.6369], ["O", "16b", 0.0442, 0.2916, 0.8597], ["O", "16b", 0.1123, 0.0834, 0.2473]], "relaxed_in": "r²SCAN", "starting_structure": "a guess, made by putting other elements into another crystal's structure, and relaxing or resizing it with learned potentials"}, "values": {"r²SCAN_gap_without_the_coupling_eV": 5.69, "r²SCAN_gap_with_the_coupling_eV": 5.69, "valence_top_at": "Γ", "conduction_bottom_at": "Γ", "valence_spin_splitting_meV": 0, "valence_spin_splitting_coefficient_α_eV_Å": "under 0.05", "conduction_spin_splitting_meV": 0, "conduction_spin_splitting_coefficient_α_eV_Å": "under 0.05"}, "ground_state": {"method": "r²SCAN", "program": "dft", "energy_above_hull_meV_per_atom": 0, "magnetic_order": "none"}, "notes_on_the_results": {"notes": ["Without the coupling, neither edge is a threefold level that lies clear of the other bands, so no split-off energy is given.", "Spins at the valence edge: the band's two branches lie within 1 meV of each other. Near Γ they have no splitting that is linear in k, or one with a coefficient under 0.05 eV Å.", "Spins at the conduction edge: the band's two branches lie within 1 meV of each other. Near Γ they have no splitting that is linear in k, or one with a coefficient under 0.05 eV Å."]}, "run_times": {"this_property": ["r²SCAN+SOC single point with band energies (32 atoms, 32 k-points, with a search for the band edges over many further k-points): 58 s on 16 vCPUs (AMD EPYC)."]}}